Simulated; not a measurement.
{"formula": "Y3SnC", "space_group": "Pm-3m", "property": "relaxed structure and formation energy", "method": {"name": "r²SCAN", "program": "dft", "known_error": "On alloys and other crystals with few anions or none in our tests, it missed measured formation enthalpies by 0.05 eV per atom and volumes by 1.5% on average."}, "notes": ["A learned potential took the relaxation's first steps, and DFT finished it. No distortion of lower symmetry was looked for, except any that an order of spins or orbitals brings, so the crystal may be unstable against one.", "The values with spin–orbit coupling rest on a further run, with no atom moved. All the others leave it out.", "The hull is built from a list of measured and predicted phases of these elements, in the same method. Most of those were relaxed by a learned potential and then loosely by DFT, which in a few left the potential's cell as it was.", "In our tests the cohesive energies of 22 transition metals missed by 0.4 eV per atom on average, and a compound carries its elements' errors in proportion.", "The states at the Fermi level are averaged over about 0.1 eV.", "Our list of phases has no other structure of this formula, so none was compared.", "r²SCAN puts grey tin, the reference for Sn, about 0.1 eV per atom too far below white tin, the metal (against the real difference in Mehl et al., arXiv:2010.07168). So a metal's formation energy can be about 0.1 eV too high for each Sn atom, as our fit to measured intermetallics also finds, with a wide scatter. That changes its energy above the hull only where elemental Sn is a competing phase."], "structure": {"cell": {"a": 4.887}, "sites": [["Y", "3c", 0, 0.5, 0.5], ["Sn", "1a", 0, 0, 0], ["C", "1b", 0.5, 0.5, 0.5]], "relaxed_in": "r²SCAN", "before_relaxation": {"source": "a calculated one from the Materials Project", "space_group": "Pm-3m", "cell": {"a": 4.887}, "sites": [["Y", "3c", 0, 0.5, 0.5], ["Sn", "1a", 0, 0, 0], ["C", "1b", 0.5, 0.5, 0.5]]}}, "values": {"formation_energy_eV_per_atom": -0.78, "energy_above_hull_meV_per_atom": 0, "cohesive_energy_eV_per_atom": 5.43, "band_gap_eV": 0.0, "states_at_fermi_level_per_eV_per_atom": 0.44, "unenhanced_sommerfeld_coefficient_mJ_per_K2_per_mol_of_atoms": 1.03, "density_g_per_cm3": 5.66, "volume_Å3_per_atom": 23.34, "magnetic_order": "none", "formation_energy_with_spin_orbit_eV_per_atom": -0.78, "band_gap_with_spin_orbit_eV": 0.0, "states_at_fermi_level_with_spin_orbit_per_eV_per_atom": 0.44, "dimensions_of_bonding": 3, "is_polar": false, "nearest_neighbours_Å": {"Y–C": 2.44, "Y–Sn": 3.46}, "neighbours": {"Y": "2 C at 2.44 Å (180° apart), 8 Y at 3.46 Å and 4 Sn at 3.46 Å", "Sn": "12 Y at 3.46 Å [cuboctahedron]", "C": "6 Y at 2.44 Å [CY₆ octahedron]"}, "lowest_mixture_of_other_formulas": [{"formula": "Y10Sn4C3", "space_group": "I4/mmm", "share_of_atoms": 0.85, "formation_energy_eV_per_atom": -0.805, "structure_is_from": "Alexandria"}, {"formula": "Y2C", "space_group": "R-3m", "share_of_atoms": 0.15, "formation_energy_eV_per_atom": -0.418, "structure_is_from": "the Materials Project"}], "energy_above_that_mixture_meV_per_atom": -33}, "notes_on_the_results": {"notes": ["The formation energy is relative to hcp Y (ferromagnetic in r²SCAN, unlike the real metal; the moments lower it by about 40 meV per atom), grey Sn and graphite.", "The relaxed crystal is itself among the listed phases, one from the Materials Project, and the Materials Project or the COD lists a sample in its space group.", "No lower state came from starting with parallel spins."]}, "run_times": {"relaxation_and_ground_state": ["r²SCAN single point, 5 runs (5 atoms): from 3 s (7×7×7 k-mesh, light settings) to 9 s (7×7×7 k-mesh, spin-polarised, light settings) on 4 vCPUs, summing to 28 s.", "r²SCAN relaxation (5 atoms, 500 k-points, 4 steps): 9 s on 4 vCPUs (AMD EPYC).", "r²SCAN single point with band energies (5 atoms, 500 k-points, bands at 85 k-points): 8 s on 4 vCPUs (Intel Xeon).", "r²SCAN single point with density of states (5 atoms, 256 k-points, 2,048-point k-mesh for the density of states): 8 s on 4 vCPUs (Intel Xeon).", "r²SCAN+SOC single point with density of states (5 atoms, 256 k-points, 2,048-point k-mesh for the density of states): 15 s on 16 vCPUs (AMD EPYC).", "Together these used 7.5 vCPU-minutes."]}}